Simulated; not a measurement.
{"formula": "NiP4O11", "space_group": "P2_1/c", "property": "electronic permittivity and Born charges", "method": {"name": "HSE06 perturbation theory, with the ions held, on the structure from r²SCAN+U (U = 2.4 eV on Ni), in its magnetic order", "program": "dft", "known_error": "In our tests of HSE06 on 15 magnetic insulators, beside four in which it gave no value or didn't finish, the electronic permittivity was typically 6% from the measured one, and no crystal's mean error was much over 10%, except in two compounds of Eu, whose values were 20 and 51% too high."}, "notes": ["The indices and the reflectance, at normal incidence, hold well below the gap and above the vibrations, and the polarisability is by Clausius and Mossotti's relation. A single permittivity is a mean over directions, and the single index and the reflectance follow from the mean electronic permittivity. The principal indices are listed lowest first, and the birefringence is their spread.", "Tensors have x along a and y in the plane of a and b, and a Born tensor is that of the atom at its site's listed position, with a row for each direction of the field. An element's sites are numbered in the structure's order.", "The structure's stability wasn't tested in HSE06.", "The remaining notes are on the crystal's structure and ground state.", "In our tests on oxides of divalent Mn or Ni, the gap in r²SCAN with a U was mostly too narrow, by up to 1.8 eV.", "r²SCAN+U can choose the wrong magnetic order, or give one to a crystal that really has none."], "caution": "The crystal's structure or ground state is in some doubt; see the notes after the results.", "values": {"electronic_permittivity": 2.44, "refractive_index": 1.56, "principal_refractive_indices": [1.547, 1.559, 1.58], "birefringence": 0.033, "reflectance_below_the_gap": 0.048, "electronic_polarisability_Å3_per_formula_unit": 16.1, "electronic_permittivity_tensor": [[2.44, 0, -0.05], [0, 2.43, 0], [-0.05, 0, 2.45]], "born_charges_e": [{"site": "Ni", "mean": 2.37, "tensor": [[2.49, 0.12, 0.05], [-0.08, 2.39, 0.06], [-0.17, 0.11, 2.22]]}, {"site": "P1", "mean": 3.65, "tensor": [[3.73, -0.5, -0.44], [-0.13, 3.58, -0.61], [0.63, 0.07, 3.65]]}, {"site": "P2", "mean": 3.64, "tensor": [[3.82, -0.46, -0.43], [0.54, 3.46, -0.42], [-0.23, -0.38, 3.65]]}, {"site": "P3", "mean": 3.57, "tensor": [[3.18, 0.02, -0.25], [-0.33, 3.76, -0.09], [-0.54, 0.17, 3.79]]}, {"site": "P4", "mean": 3.64, "tensor": [[3.37, 0.29, 0.14], [-0.56, 3.6, -0.42], [-0.28, 0.42, 3.96]]}, {"site": "O1", "mean": -1.45, "tensor": [[-2.18, 0.28, -0.24], [0.16, -1.01, -0.07], [-0.56, 0.11, -1.17]]}, {"site": "O2", "mean": -1.42, "tensor": [[-1.2, 0.29, 0.12], [0.52, -2.06, -0.42], [0.02, -0.23, -1.0]]}, {"site": "O3", "mean": -1.72, "tensor": [[-2.3, -1.03, 0.48], [-1.03, -1.82, 0.35], [0.43, 0.48, -1.04]]}, {"site": "O4", "mean": -1.42, "tensor": [[-1.0, 0.11, 0.19], [0.08, -1.16, -0.5], [0.15, -0.5, -2.11]]}, {"site": "O5", "mean": -1.33, "tensor": [[-1.54, 0.16, 0.52], [0.08, -0.98, -0.09], [0.62, -0.04, -1.48]]}, {"site": "O6", "mean": -1.67, "tensor": [[-1.7, -0.06, 1.07], [-0.26, -0.94, 0.2], [1.07, -0.02, -2.36]]}, {"site": "O7", "mean": -1.74, "tensor": [[-0.85, -0.21, 0.02], [-0.21, -3.33, 0.26], [0.07, 0, -1.04]]}, {"site": "O8", "mean": -1.7, "tensor": [[-1.08, -0.02, 0.03], [-0.12, -1.11, 0.6], [-0.06, 0.67, -2.92]]}, {"site": "O9", "mean": -1.37, "tensor": [[-1.05, -0.26, 0.13], [-0.04, -2.04, 0.08], [0.1, 0.05, -1.03]]}, {"site": "O10", "mean": -1.68, "tensor": [[-2.01, -0.43, -0.9], [-0.56, -1.26, -0.6], [-0.94, -0.48, -1.77]]}, {"site": "O11", "mean": -1.37, "tensor": [[-1.69, -0.15, -0.5], [-0.38, -1.08, -0.27], [-0.32, -0.06, -1.34]]}]}, "structure": {"cell": {"a": 9.407, "b": 8.044, "c": 13.187, "beta": 123.54}, "sites": [["Ni", "4e", 0.2473, 0.0147, 0.2806], ["P", "4e", 0.1367, 0.1131, 0.8251], ["P", "4e", 0.3153, 0.6123, 0.2552], ["P", "4e", 0.3307, 0.6256, 0.0428], ["P", "4e", 0.3307, 0.5003, 0.5729], ["O", "4e", 0.0113, 0.5799, 0.6675], ["O", "4e", 0.1504, 0.242, 0.264], ["O", "4e", 0.1702, 0.5533, 0.2693], ["O", "4e", 0.2274, 0.5412, 0.9244], ["O", "4e", 0.2465, 0.071, 0.1281], ["O", "4e", 0.2515, 0.568, 0.1209], ["O", "4e", 0.2751, 0.6793, 0.5205], ["O", "4e", 0.3075, 0.1045, 0.9643], ["O", "4e", 0.3655, 0.7135, 0.7897], ["O", "4e", 0.4675, 0.0134, 0.8374], ["O", "4e", 0.4822, 0.118, 0.3797]], "relaxed_in": "r²SCAN+U (U = 2.4 eV on Ni)", "starting_structure": "a measured one from the Crystallography Open Database"}, "ground_state": {"method": "r²SCAN+U", "program": "dft", "energy_above_hull_meV_per_atom": 0, "magnetic_order": "ferromagnetic", "kind_of_order_is_decided_in_this_method": false}, "notes_on_the_results": {"notes": ["The remaining notes are on the crystal's structure and ground state.", "The magnetic order is undecided, since the lowest states are too close to rank with confidence."]}, "run_times": {"this_property": ["HSE06 single point (64 atoms, 4 k-points, spin-polarised): 54 s on 16 vCPUs (AMD EPYC).", "HSE06 DFPT permittivity and Born charges with their ground state (64 atoms, 4 k-points, further k-points of its own for the field's response, spin-polarised): 15 min on 32 vCPUs (Intel Xeon).", "Together these used 8.4 vCPU-hours."]}}